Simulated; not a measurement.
{"formula": "MgAu5Zn2", "space_group": "Fmm2", "property": "relaxed structure and formation energy", "method": {"name": "r²SCAN", "program": "our DFT code", "known_error": "On alloys and other crystals with few anions or none in our tests, it missed measured formation enthalpies by 0.05 eV per atom and volumes by 1.5% on average. Its competing phases and elements may have used any of our builds. Put on one zero, their energies agreed within 0.13 meV per atom in nine of ten, but about one magnetic run in fifty ended in another state."}, "notes": ["A learned potential took the relaxation's first steps, and DFT finished it. No distortion of lower symmetry was looked for, except any that an order of spins or orbitals brings, so the crystal may be unstable against one.", "The values with spin–orbit coupling rest on a further run, with no atom moved. All the others leave it out. In our tests on six compounds, our DFT code and VASP differed by 0.01 eV per atom on average in the coupling's effect on the formation energy.", "The hull is built from a list of measured and predicted phases of these elements, in the same method. Most of those were relaxed by a learned potential and then loosely by DFT, which in a few left the potential's cell as it was.", "In our tests the cohesive energies of 22 transition metals missed by 0.4 eV per atom on average, and a compound carries its elements' errors in proportion.", "The states at the Fermi level are averaged over about 0.1 eV.", "A label such as Au1 counts that element's sites, in the structure's order.", "The formation energy is relative to hcp Mg, fcc Au and hcp Zn.", "Our list of phases has no other structure of this formula, so none was compared."], "values": {"formation_energy_eV_per_atom": -0.264, "energy_above_hull_meV_per_atom": 56, "cohesive_energy_eV_per_atom": 2.99, "band_gap_eV": 0.0, "states_at_fermi_level_per_eV_per_atom": 0.28, "unenhanced_sommerfeld_coefficient_mJ_per_K2_per_mol_of_atoms": 0.66, "density_g_per_cm3": 14.26, "volume_Å3_per_atom": 16.59, "magnetic_order": "none", "formation_energy_with_spin_orbit_eV_per_atom": -0.275, "band_gap_with_spin_orbit_eV": 0.0, "states_at_fermi_level_with_spin_orbit_per_eV_per_atom": 0.29, "dimensions_of_bonding": 3, "is_polar": true, "nearest_neighbours_Å": {"Au–Au": 2.79, "Au–Zn": 2.79, "Mg–Au": 2.81}, "neighbours": {"Mg": "10 Au at 2.81 to 2.90 Å and 2 Zn at 3.04 Å [anticuboctahedron]", "Au1": "8 Au (2 at 2.79, 4 at 2.84 and 2 at 2.87 Å), 2 Mg at 2.90 Å and 2 Zn at 2.91 Å [anticuboctahedron]", "Au2": "4 Zn (2 at 2.82 and 2 at 2.84 Å), 2 Mg at 2.83 Å and 6 Au (2 at 2.84, 2 at 2.90 and 2 at 2.99 Å) [anticuboctahedron]", "Au3": "4 Zn (2 at 2.79 and 2 at 2.86 Å), 6 Au at 2.79 to 2.99 Å and 2 Mg at 2.81 and 2.85 Å [anticuboctahedron]", "Zn": "9 Au at 2.79 to 2.91 Å, 2 Zn at 2.90 Å and 1 Mg at 3.04 Å [anticuboctahedron]"}, "lowest_mixture_of_other_formulas": [{"formula": "MgAu3", "space_group": "Cmcm", "share_of_atoms": 0.5, "formation_energy_eV_per_atom": -0.409, "structure_is_from": "the Materials Project"}, {"formula": "AuZn", "space_group": "P2_13", "share_of_atoms": 0.5, "formation_energy_eV_per_atom": -0.232, "structure_is_by_analogy": true}], "energy_above_that_mixture_meV_per_atom": 56}, "structure": {"cell": {"a": 5.797, "b": 9.418, "c": 9.723}, "sites": [["Mg", "4a", 0, 0, 0], ["Au", "4a", 0, 0, 0.4944], ["Au", "8b", 0.25, 0.25, 0.0617], ["Au", "8d", 0.2446, 0, 0.7509], ["Zn", "8c", 0, 0.2432, 0.3104]], "relaxed_in": "r²SCAN", "before_relaxation": {"source": "a calculated one from the Alexandria database", "space_group": "Fmm2", "cell": {"a": 6.058, "b": 9.359, "c": 9.706}, "sites": [["Mg", "4a", 0, 0, 0], ["Au", "4a", 0, 0, 0.4899], ["Au", "8b", 0.25, 0.25, 0.0522], ["Au", "8d", 0.2403, 0, 0.7484], ["Zn", "8c", 0, 0.2428, 0.3007]]}}, "notes_on_the_results": {"notes": ["The AuZn in the mixture lies 10 meV per atom below a measured form, which is in space group Pm-3m (COD 1510322).", "No lower state came from starting with parallel spins."]}, "run_times": {"relaxation_and_ground_state": ["The learned potential PET-MAD, first guess at the structure, which DFT may not use (8 atoms): 13 s on 4 vCPUs (AMD EPYC).", "Our DFT code, r²SCAN single point, 5 runs (8 atoms): from 11 s (240 k-points, light settings) to 27 s (9×9×9 k-mesh) on 4 vCPUs (AMD EPYC), summing to 90 s.", "Our DFT code, r²SCAN relaxation, 2 runs (8 atoms, 5 steps): 11 s (288 k-points) and 20 s (9×9×9 k-mesh) on 16 vCPUs (AMD EPYC).", "Our DFT code, r²SCAN single point with band energies (8 atoms, 7×7×7 k-mesh, bands at 280 k-points): 20 s on 16 vCPUs (AMD EPYC).", "Our DFT code, r²SCAN single point with density of states (8 atoms, 135 k-points, 1,080-point k-mesh for the density of states): 30 s on 4 vCPUs (AMD EPYC).", "Our DFT code, r²SCAN+SOC single point with density of states (8 atoms, 135 k-points, 1,080-point k-mesh for the density of states): 36 s on 16 vCPUs (AMD EPYC).", "Together these used 32 vCPU-minutes."]}}